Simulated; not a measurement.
{"formula": "ZnSO4·H2O", "space_group": "C2/c", "property": "orbital make-up of the electronic states", "method": {"name": "r²SCAN, with Löwdin's projections of the states", "program": "our DFT code", "known_error": "In our tests on 61 crystals, our DFT code and VASP agreed within 0.05 eV on a centre and 1 point on a share nine times in ten, but another choice of orbitals often changes a share by 10 to 60% of itself, and typically moves a centre by 0.1 eV, or by 0.3 for an early metal's d and 0.7 for a metal's p."}, "notes": ["Our DFT code projects the states on free atoms' orbitals, made orthogonal by Löwdin's method, and our own script averages over energy, so counts and shares are approximate.", "A shell's centre is the mean energy of the middle 80% of its filled states, over all its element's atoms, and its marks are the means around their 10% and 90% points. Its count includes its share of the bonds, so a formally empty shell has one too.", "What a shell has below the lowest energy that is counted, as in the 2s bands of N, O and F, is left out, so its count can be short.", "In our tests against measurement (in arXiv:1505.05245 and arXiv:2007.11150), r²SCAN put the d states of Zn and Cd 1.6 to 3.2 eV too high.", "Energies are from the valence-band top, and states are counted down to −12 eV, or −17 for Zn 3d. A shell may have gaps between its marks, so its centre is a mean and needn't be a level. Weight in a distant band can pull a mark far out, and the centre too.", "The shares of the highest filled and the lowest empty state are means over any states that are degenerate with them. Those within 0.3 eV can differ, since a flatter band nearby can outweigh that state.", "The remaining notes are on the crystal's structure and ground state.", "The gap in r²SCAN is typically 20 to 30% too narrow, by our tests."], "caution": "Some of these results are doubtful; see the notes after them.", "values": {"filled_shells": {"Zn 3d": {"electrons_per_atom": 10.0, "centre_eV": -3.93, "lower_mark_eV": -5.4, "upper_mark_eV": -2.0}, "H 1s": {"electrons_per_atom": 0.4, "centre_eV": -7.66, "lower_mark_eV": -9.0, "upper_mark_eV": -4.5}, "S 3p": {"electrons_per_atom": 1.2, "centre_eV": -6.29, "lower_mark_eV": -7.4, "upper_mark_eV": -3.1}, "O 2p": {"electrons_per_atom": 5.0, "centre_eV": -3.45, "lower_mark_eV": -7.6, "upper_mark_eV": -0.5}}, "shares_within_0.3_eV_of_the_valence_band_top_percent": {"O 2p": 90, "Zn 3d": 9, "the rest": 1}, "shares_within_0.3_eV_of_the_conduction_band_bottom_percent": {"H 1s": 12, "O 2p": 5, "the rest": 82}, "shares_of_the_highest_filled_state_percent": {"O 2p": 86, "Zn 3d": 13, "the rest": 1}, "shares_of_the_lowest_empty_state_percent": {"H 1s": 13, "O 2p": 4, "the rest": 83}}, "structure": {"cell": {"a": 6.822, "b": 7.713, "c": 7.497, "beta": 116.1}, "sites": [["Zn", "4c", 0.25, 0.25, 0], ["H", "8f", 0.0878, 0.0415, 0.7056], ["S", "4e", 0, 0.4103, 0.25], ["O", "4e", 0, 0.8837, 0.25], ["O", "8f", 0.0179, 0.3016, 0.0968], ["O", "8f", 0.1975, 0.4771, 0.8408]], "relaxed_in": "r²SCAN", "starting_structure": "a measured one from the Crystallography Open Database"}, "ground_state": {"method": "r²SCAN", "program": "our DFT code", "energy_above_hull_meV_per_atom": 0, "magnetic_order": "none"}, "notes_on_the_results": {"notes": ["The rest of the states lies in shells that aren't named, such as most elements' outer s, or in no orbital, as between the atoms. At the conduction-band bottom it is so large that the named shells are a poor description. Most metals' empty p shells aren't projected on, so their neighbours' counts and shares take in part of that weight."]}, "run_times": {"this_property": ["Our DFT code, r²SCAN single point with density of states (18 atoms, 144 k-points, 1,296-point k-mesh for the density of states): 22 s on 16 vCPUs (AMD EPYC)."]}}